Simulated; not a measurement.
{"material": "amorphous Be₀.₇Sr₀.₃O₁ on GaN", "family": "amorphous insulators on GaN and silicon carbide", "design": {"channel": "GaN", "host": "Be", "guest": "Sr", "share": 0.3, "nitrogen": 0}, "what": "one periodic stack of amorphous Be₀.₇Sr₀.₃O₁ and GaN(0001), with two interfaces", "formula": "Be49Ga120Sr21H18N120O79", "method": "Quenched from the melt with the learned potential PET-MAD, and partly relaxed in r²SCAN with the channel's inner planes held. The barriers use this stack's line-up, HSE06 edges for the channel, and dielectric-dependent PBE0 edges for the vibrating glass. The channel is two mirrored halves, whose backs are capped with hydrogen and face each other across a gap.", "check_against_measurements": {"summary": "Barriers for holes were compared with 18 photoemission values from three groups, mostly of simple oxides on GaN. A change of insulator within one group's values was 0.63 eV off, against 1.03 eV for predicting no change, but among the metal oxides alone it was hardly better than predicting no change. Barriers for electrons failed the same check (1.6 eV off, no better than no change), and oxynitrides, the interface's own dipole and the other properties are unchecked.", "properties": {"barrier for holes": {"bar": "missed, with an error in a change of 0.63 eV, where 0.5 was allowed and predicting no change gives 1.03", "least_change_taken_as_resolved": "0.65 eV"}}, "failed": {"barrier for electrons": "an error in a change of 1.63 eV, against a bar of 0.50 and 1.60 for predicting no change"}}, "known_limit": "Against 12 measured cases on GaN and SiC, ten of this method's conduction edges were within about 0.8 eV, as often high as low. MgO's was about 3 eV too low, and that of an oxide of Al and Ti 1.5 eV too high. So a change in the barrier for electrons between insulators was no better than predicting none.", "caveats": ["By our own rule, a cell is partly crystallised if its cations' strongest Bragg peak is over half a perfect crystal's. Glassy ones have 0.15 to 0.4 of it, and some lie between.", "The hybrid's gaps of these glasses can miss those of real films by about 2 eV either way. Silica's is 9.9 eV against a measured 8.9 (Afanas'ev and Stesmans, 2000), and MgO's barriers on GaN are 2.3 eV for holes and 0.1 for electrons, against a measured 1.2 and 2.8 (Supardan and colleagues, 2019)."], "quench_ps": 13.8, "partly_crystallised": false, "strongest_bragg_peak_of_the_cations": 0.124, "barriers_ev": {"electrons": 1.511, "holes": 1.91}, "r2scan_gap_at_one_k_point_ev": 2.405, "largest_force_left_ev_angstrom": 0.088, "structure_from_learned_potential": {"lattice_angstrom": [[9.567, 5.524, 0.0], [-9.567, 5.524, 0.0], [0.0, 0.0, 48.13]], "sites_fractional": [["Ga", 0.0024, 0.5017, 0.5849], ["Ga", 0.1661, 0.8402, 0.5838], ["Ga", 0.0037, 0.002, 0.5809], ["Ga", 0.1676, 0.33, 0.5822], ["Ga", 0.329, 0.6616, 0.581], ["Ga", 0.3396, 0.1696, 0.5846], ["Ga", 0.5032, 0.4985, 0.5828], ["Ga", 0.6574, 0.827, 0.5809], ["Ga", 0.4995, 0.9984, 0.5822], ["Ga", 0.6761, 0.3295, 0.5852], ["Ga", 0.8337, 0.6665, 0.5844], ["Ga", 0.8365, 0.1654, 0.5809], ["N", 0.1661, 0.6711, 0.5706], ["N", 0.3352, 0.003, 0.5697], ["N", 0.1728, 0.1687, 0.5689], ["N", 0.3333, 0.4965, 0.5688], ["N", 0.4936, 0.8291, 0.5682], ["N", 0.5082, 0.3328, 0.5716], ["N", 0.667, 0.6656, 0.5692], ["N", 0.8306, 0.9937, 0.5697], ["N", 0.668, 0.1631, 0.5691], ["N", 0.8365, 0.4994, 0.5708], ["N", 0.9988, 0.8333, 0.5691], ["N", 0.003, 0.3361, 0.5692], ["Ga", 0.166, 0.6674, 0.5295], ["Ga", 0.3332, 0.0004, 0.5293], ["Ga", 0.1683, 0.1675, 0.5287], ["Ga", 0.3334, 0.4992, 0.5287], ["Ga", 0.499, 0.8331, 0.5282], ["Ga", 0.5013, 0.3328, 0.53], ["Ga", 0.6672, 0.6662, 0.529], ["Ga", 0.833, 0.999, 0.5287], ["Ga", 0.6665, 0.1667, 0.5289], ["Ga", 0.8338, 0.4998, 0.53], ["Ga", 0.9996, 0.8326, 0.529], ["Ga", 0.0009, 0.3348, 0.5289], ["N", 0.0, 0.5, 0.5157], ["N", 0.1667, 0.8333, 0.5157], ["N", 0.0, 0.0, 0.5157], ["N", 0.1667, 0.3333, 0.5157], ["N", 0.3333, 0.6667, 0.5157], ["N", 0.3333, 0.1667, 0.5157], ["N", 0.5, 0.5, 0.5157], ["N", 0.6667, 0.8333, 0.5157], ["N", 0.5, 0.0, 0.5157], ["N", 0.6667, 0.3333, 0.5157], ["N", 0.8333, 0.6667, 0.5157], ["N", 0.8333, 0.1667, 0.5157], ["Ga", 0.0, 0.5, 0.475], ["Ga", 0.1667, 0.8333, 0.475], ["Ga", 0.0, 0.0, 0.475], ["Ga", 0.1667, 0.3333, 0.475], ["Ga", 0.3333, 0.6667, 0.475], ["Ga", 0.3333, 0.1667, 0.475], ["Ga", 0.5, 0.5, 0.475], ["Ga", 0.6667, 0.8333, 0.475], ["Ga", 0.5, 0.0, 0.475], ["Ga", 0.6667, 0.3333, 0.475], ["Ga", 0.8333, 0.6667, 0.475], ["Ga", 0.8333, 0.1667, 0.475], ["N", 0.1667, 0.6667, 0.4617], ["N", 0.3333, 1.0, 0.4617], ["N", 0.1667, 0.1667, 0.4617], ["N", 0.3333, 0.5, 0.4617], ["N", 0.5, 0.8333, 0.4617], ["N", 0.5, 0.3333, 0.4617], ["N", 0.6667, 0.6667, 0.4617], ["N", 0.8333, 1.0, 0.4617], ["N", 0.6667, 0.1667, 0.4617], ["N", 0.8333, 0.5, 0.4617], ["N", 0.0, 0.8333, 0.4617], ["N", 1.0, 0.3333, 0.4617], ["Ga", 0.1667, 0.6667, 0.4211], ["Ga", 0.3333, 1.0, 0.4211], ["Ga", 0.1667, 0.1667, 0.4211], ["Ga", 0.3333, 0.5, 0.4211], ["Ga", 0.5, 0.8333, 0.4211], ["Ga", 0.5, 0.3333, 0.4211], ["Ga", 0.6667, 0.6667, 0.4211], ["Ga", 0.8333, 1.0, 0.4211], ["Ga", 0.6667, 0.1667, 0.4211], ["Ga", 0.8333, 0.5, 0.4211], ["Ga", 0.0, 0.8333, 0.4211], ["Ga", 1.0, 0.3333, 0.4211], ["N", 0.0, 0.5, 0.4078], ["N", 0.1667, 0.8333, 0.4078], ["N", 0.0, 0.0, 0.4078], ["N", 0.1667, 0.3333, 0.4078], ["N", 0.3333, 0.6667, 0.4078], ["N", 0.3333, 0.1667, 0.4078], ["N", 0.5, 0.5, 0.4078], ["N", 0.6667, 0.8333, 0.4078], ["N", 0.5, 0.0, 0.4078], ["N", 0.6667, 0.3333, 0.4078], ["N", 0.8333, 0.6667, 0.4078], ["N", 0.8333, 0.1667, 0.4078], ["Ga", 0.0, 0.5, 0.3671], ["Ga", 0.1667, 0.8333, 0.3671], ["Ga", 0.0, 0.0, 0.3671], ["Ga", 0.1667, 0.3333, 0.3671], ["Ga", 0.3333, 0.6667, 0.3671], ["Ga", 0.3333, 0.1667, 0.3671], ["Ga", 0.5, 0.5, 0.3671], ["Ga", 0.6667, 0.8333, 0.3671], ["Ga", 0.5, 0.0, 0.3671], ["Ga", 0.6667, 0.3333, 0.3671], ["Ga", 0.8333, 0.6667, 0.3671], ["Ga", 0.8333, 0.1667, 0.3671], ["N", 0.1667, 0.6667, 0.3538], ["N", 0.3333, 1.0, 0.3538], ["N", 0.1667, 0.1667, 0.3538], ["N", 0.3333, 0.5, 0.3538], ["N", 0.5, 0.8333, 0.3538], ["N", 0.5, 0.3333, 0.3538], ["N", 0.6667, 0.6667, 0.3538], ["N", 0.8333, 1.0, 0.3538], ["N", 0.6667, 0.1667, 0.3538], ["N", 0.8333, 0.5, 0.3538], ["N", 0.0, 0.8333, 0.3538], ["N", 1.0, 0.3333, 0.3538], ["H", 0.3333, 1.0, 0.3326], ["H", 0.1667, 0.1667, 0.3326], ["H", 0.3333, 0.5, 0.3326], ["H", 0.5, 0.8333, 0.3326], ["H", 0.6667, 0.6667, 0.3326], ["H", 0.6667, 0.1667, 0.3326], ["H", 0.8333, 0.5, 0.3326], ["H", 0.0, 0.8333, 0.3326], ["H", 1.0, 0.3333, 0.3326], ["Ga", 0.0016, 0.4978, 0.0028], ["Ga", 0.1655, 0.8314, 0.9997], ["Ga", 0.0033, 0.0022, 0.9974], ["Ga", 0.1685, 0.3404, 0.0], ["Ga", 0.3342, 0.6691, 0.0009], ["Ga", 0.3392, 0.1726, 0.0013], ["Ga", 0.5034, 0.4961, 0.0015], ["Ga", 0.664, 0.8266, 0.9999], ["Ga", 0.5055, 0.9988, 0.0009], ["Ga", 0.6711, 0.3307, 0.999], ["Ga", 0.8392, 0.6657, 0.0], ["Ga", 0.8334, 0.1596, 0.9986], ["N", 0.1687, 0.6685, 0.0141], ["N", 0.3347, 0.0007, 0.0126], ["N", 0.1709, 0.1721, 0.0123], ["N", 0.3391, 0.5047, 0.0136], ["N", 0.5006, 0.8327, 0.0143], ["N", 0.5055, 0.3315, 0.0147], ["N", 0.671, 0.6635, 0.0131], ["N", 0.8335, 0.9932, 0.0126], ["N", 0.6689, 0.1645, 0.0133], ["N", 0.8338, 0.4969, 0.014], ["N", 0.0042, 0.8369, 0.0131], ["N", 0.9975, 0.3284, 0.014], ["Ga", 0.1673, 0.6676, 0.0544], ["Ga", 0.3335, 1.0, 0.0536], ["Ga", 0.1667, 0.1671, 0.0533], ["Ga", 0.3341, 0.5005, 0.054], ["Ga", 0.5004, 0.8334, 0.0543], ["Ga", 0.5012, 0.3329, 0.0545], ["Ga", 0.6677, 0.6665, 0.0537], ["Ga", 0.8337, 0.9992, 0.0531], ["Ga", 0.6675, 0.167, 0.0536], ["Ga", 0.8326, 0.4994, 0.054], ["Ga", 0.0007, 0.8345, 0.0535], ["Ga", 0.9991, 0.3318, 0.0541], ["N", 0.0, 0.5, 0.0673], ["N", 0.1667, 0.8333, 0.0673], ["N", 0.0, 0.0, 0.0673], ["N", 0.1667, 0.3333, 0.0673], ["N", 0.3333, 0.6667, 0.0673], ["N", 0.3333, 0.1667, 0.0673], ["N", 0.5, 0.5, 0.0673], ["N", 0.6667, 0.8333, 0.0673], ["N", 0.5, 0.0, 0.0673], ["N", 0.6667, 0.3333, 0.0673], ["N", 0.8333, 0.6667, 0.0673], ["N", 0.8333, 0.1667, 0.0673], ["Ga", 0.0, 0.5, 0.1079], ["Ga", 0.1667, 0.8333, 0.1079], ["Ga", 0.0, 0.0, 0.1079], ["Ga", 0.1667, 0.3333, 0.1079], ["Ga", 0.3333, 0.6667, 0.1079], ["Ga", 0.3333, 0.1667, 0.1079], ["Ga", 0.5, 0.5, 0.1079], ["Ga", 0.6667, 0.8333, 0.1079], ["Ga", 0.5, 0.0, 0.1079], ["Ga", 0.6667, 0.3333, 0.1079], ["Ga", 0.8333, 0.6667, 0.1079], ["Ga", 0.8333, 0.1667, 0.1079], ["N", 0.1667, 0.6667, 0.1212], ["N", 0.3333, 1.0, 0.1212], ["N", 0.1667, 0.1667, 0.1212], ["N", 0.3333, 0.5, 0.1212], ["N", 0.5, 0.8333, 0.1212], ["N", 0.5, 0.3333, 0.1212], ["N", 0.6667, 0.6667, 0.1212], ["N", 0.8333, 1.0, 0.1212], ["N", 0.6667, 0.1667, 0.1212], ["N", 0.8333, 0.5, 0.1212], ["N", 0.0, 0.8333, 0.1212], ["N", 1.0, 0.3333, 0.1212], ["Ga", 0.1667, 0.6667, 0.1619], ["Ga", 0.3333, 1.0, 0.1619], ["Ga", 0.1667, 0.1667, 0.1619], ["Ga", 0.3333, 0.5, 0.1619], ["Ga", 0.5, 0.8333, 0.1619], ["Ga", 0.5, 0.3333, 0.1619], ["Ga", 0.6667, 0.6667, 0.1619], ["Ga", 0.8333, 1.0, 0.1619], ["Ga", 0.6667, 0.1667, 0.1619], ["Ga", 0.8333, 0.5, 0.1619], ["Ga", 0.0, 0.8333, 0.1619], ["Ga", 1.0, 0.3333, 0.1619], ["N", 0.0, 0.5, 0.1752], ["N", 0.1667, 0.8333, 0.1752], ["N", 0.0, 0.0, 0.1752], ["N", 0.1667, 0.3333, 0.1752], ["N", 0.3333, 0.6667, 0.1752], ["N", 0.3333, 0.1667, 0.1752], ["N", 0.5, 0.5, 0.1752], ["N", 0.6667, 0.8333, 0.1752], ["N", 0.5, 0.0, 0.1752], ["N", 0.6667, 0.3333, 0.1752], ["N", 0.8333, 0.6667, 0.1752], ["N", 0.8333, 0.1667, 0.1752], ["Ga", 0.0, 0.5, 0.2158], ["Ga", 0.1667, 0.8333, 0.2158], ["Ga", 0.0, 0.0, 0.2158], ["Ga", 0.1667, 0.3333, 0.2158], ["Ga", 0.3333, 0.6667, 0.2158], ["Ga", 0.3333, 0.1667, 0.2158], ["Ga", 0.5, 0.5, 0.2158], ["Ga", 0.6667, 0.8333, 0.2158], ["Ga", 0.5, 0.0, 0.2158], ["Ga", 0.6667, 0.3333, 0.2158], ["Ga", 0.8333, 0.6667, 0.2158], ["Ga", 0.8333, 0.1667, 0.2158], ["N", 0.1667, 0.6667, 0.2291], ["N", 0.3333, 1.0, 0.2291], ["N", 0.1667, 0.1667, 0.2291], ["N", 0.3333, 0.5, 0.2291], ["N", 0.5, 0.8333, 0.2291], ["N", 0.5, 0.3333, 0.2291], ["N", 0.6667, 0.6667, 0.2291], ["N", 0.8333, 1.0, 0.2291], ["N", 0.6667, 0.1667, 0.2291], ["N", 0.8333, 0.5, 0.2291], ["N", 0.0, 0.8333, 0.2291], ["N", 1.0, 0.3333, 0.2291], ["H", 0.3333, 1.0, 0.2503], ["H", 0.1667, 0.1667, 0.2503], ["H", 0.3333, 0.5, 0.2503], ["H", 0.5, 0.8333, 0.2503], ["H", 0.6667, 0.6667, 0.2503], ["H", 0.6667, 0.1667, 0.2503], ["H", 0.8333, 0.5, 0.2503], ["H", 0.0, 0.8333, 0.2503], ["H", 1.0, 0.3333, 0.2503], ["Sr", 0.0427, 0.4909, 0.766], ["Be", 0.3308, 0.8209, 0.9477], ["Sr", 0.3802, 0.3551, 0.6569], ["Be", 0.3223, 0.5944, 0.7342], ["Sr", 0.5785, 0.8773, 0.7413], ["O", 0.4702, 0.8358, 0.6629], ["O", 0.0286, 0.0196, 0.9602], ["O", 0.3957, 0.6528, 0.7616], ["Be", 0.1416, 0.8319, 0.7272], ["O", 0.2001, 0.4372, 0.7327], ["O", 0.6281, 0.1938, 0.7815], ["Be", 0.1586, 0.5032, 0.9509], ["Be", 0.0934, 0.3867, 0.7052], ["O", 0.3043, 0.9425, 0.868], ["O", 0.8108, 0.1346, 0.9617], ["O", 0.6062, 0.7805, 0.9639], ["O", 0.5124, 0.5348, 0.8121], ["O", 0.4651, 0.9744, 0.962], ["O", 0.7557, 0.5963, 0.8906], ["Sr", 0.5263, 0.5211, 0.7616], ["Be", 0.3255, 0.9216, 0.8363], ["Be", 0.1641, 0.4782, 0.6246], ["Be", 0.8841, 0.7522, 0.8111], ["Be", 0.7273, 0.7057, 0.6935], ["O", 0.8145, 0.9144, 0.7538], ["O", 0.4557, 0.0486, 0.8221], ["O", 0.5451, 0.4877, 0.8643], ["Be", 0.5974, 0.1404, 0.838], ["Be", 0.4165, 0.0622, 0.7168], ["Be", 0.8948, 0.1952, 0.6789], ["O", 0.5481, 0.0552, 0.7156], ["Sr", 0.0097, 0.1378, 0.7474], ["Be", 0.3449, 0.0108, 0.9631], ["O", 0.0447, 0.5129, 0.6233], ["Sr", 0.0293, 0.5814, 0.8397], ["O", 0.318, 0.618, 0.621], ["Be", 0.0848, 0.5815, 0.906], ["Be", 0.3719, 0.2019, 0.7546], ["Sr", 0.4007, 0.2726, 0.8341], ["Sr", 0.1996, 0.2153, 0.936], ["Sr", 0.7521, 0.2897, 0.7139], ["Be", 0.7967, 0.2405, 0.634], ["O", 0.7924, 0.4577, 0.7639], ["Sr", 0.4579, 0.1165, 0.9044], ["Sr", 0.2162, 0.7455, 0.6517], ["O", 0.7894, 0.2305, 0.6659], ["O", 0.1633, 0.6743, 0.8811], ["O", 0.1447, 0.7009, 0.7407], ["Be", 0.1675, 0.3602, 0.8299], ["Be", 0.7976, 0.8592, 0.7839], ["O", 0.8318, 0.6713, 0.6215], ["Be", 0.9556, 0.599, 0.9518], ["Be", 0.7272, 0.271, 0.8775], ["Sr", 0.8331, 0.5195, 0.6552], ["Be", 0.2779, 0.351, 0.7183], ["O", 0.5972, 0.7974, 0.6194], ["O", 0.3885, 0.169, 0.6976], ["O", 0.4439, 0.4404, 0.7111], ["O", 0.0247, 0.5205, 0.9647], ["Be", 0.5221, 0.6012, 0.7058], ["O", 0.2094, 0.8606, 0.9604], ["O", 0.473, 0.6009, 0.9252], ["Be", 0.833, 0.7979, 0.739], ["Be", 0.5258, 0.3245, 0.9532], ["O", 0.5921, 0.2359, 0.8602], ["O", 0.088, 0.4253, 0.8144], ["Sr", 0.8627, 0.3206, 0.9329], ["O", 0.7105, 0.3076, 0.6223], ["O", 0.1665, 0.042, 0.8413], ["O", 0.7002, 0.1554, 0.8991], ["O", 0.1154, 0.7835, 0.6947], ["O", 0.7621, 0.6826, 0.783], ["O", 0.0385, 0.0423, 0.6193], ["Be", 0.0614, 0.0522, 0.8227], ["O", 0.6814, 0.6879, 0.7242], ["Be", 0.6508, 0.3229, 0.7643], ["O", 0.3639, 0.8497, 0.9152], ["O", 0.0961, 0.0312, 0.6974], ["O", 0.2734, 0.9888, 0.7336], ["O", 0.8558, 0.423, 0.8796], ["O", 0.0607, 0.5096, 0.6961], ["Be", 0.2744, 0.8226, 0.889], ["O", 0.1475, 0.33, 0.622], ["O", 0.5941, 0.6781, 0.6761], ["O", 0.6318, 0.3807, 0.6863], ["Be", 0.8381, 0.5948, 0.7792], ["O", 0.5314, 0.3016, 0.7438], ["O", 0.658, 0.8178, 0.8003], ["O", 0.7732, 0.7005, 0.8361], ["O", 0.2577, 0.2191, 0.7384], ["O", 0.1625, 0.8811, 0.6212], ["O", 0.7276, 0.1369, 0.8274], ["Sr", 0.1608, 0.8859, 0.7824], ["O", 0.373, 0.1636, 0.9608], ["Be", 0.0076, 0.1732, 0.6308], ["Sr", 0.7328, 0.9248, 0.8427], ["O", 0.1279, 0.4843, 0.9188], ["Be", 0.2401, 0.0982, 0.7145], ["Be", 0.5956, 0.4725, 0.8931], ["Be", 0.1736, 0.0249, 0.6247], ["Be", 0.4928, 0.7394, 0.6808], ["Be", 0.5024, 0.4922, 0.9355], ["O", 0.1703, 0.3789, 0.9633], ["Sr", 0.6479, 0.9662, 0.9328], ["O", 0.4908, 0.5153, 0.6204], ["O", 0.4239, 0.6728, 0.7089], ["Sr", 0.8252, 0.8605, 0.6429], ["O", 0.365, 0.1549, 0.7851], ["O", 0.1866, 0.0463, 0.8995], ["O", 0.6628, 0.3277, 0.9607], ["Be", 0.4783, 0.1219, 0.7938], ["Be", 0.0089, 0.8531, 0.6993], ["Sr", 0.9986, 0.8509, 0.9285], ["O", 0.8704, 0.7654, 0.6825], ["O", 0.5007, 0.9832, 0.6199], ["Sr", 0.5271, 0.1371, 0.6589], ["O", 0.8903, 0.2265, 0.7818], ["Be", 0.8537, 0.5393, 0.896], ["Be", 0.2004, 0.0067, 0.87], ["Sr", 0.3353, 0.59, 0.8878], ["O", 0.5167, 0.3767, 0.918], ["O", 0.2993, 0.4362, 0.8459], ["O", 0.5152, 0.7093, 0.8532], ["O", 0.4885, 0.4405, 0.9649], ["O", 0.9415, 0.2375, 0.7097], ["Be", 0.1017, 0.6482, 0.7098], ["Be", 0.51, 0.3325, 0.7083], ["Be", 0.9898, 0.2666, 0.8062], ["O", 0.967, 0.6037, 0.9192], ["O", 0.9587, 0.6665, 0.8004], ["Be", 0.4663, 0.676, 0.9511], ["O", 0.9479, 0.9206, 0.8053], ["Be", 0.7493, 0.1831, 0.7967], ["O", 0.2442, 0.7893, 0.8197], ["Be", 0.4706, 0.549, 0.8441], ["Be", 0.6562, 0.6723, 0.8101], ["Be", 0.0814, 0.1497, 0.6839], ["O", 0.9665, 0.127, 0.6628], ["Be", 0.5284, 0.8778, 0.6336], ["O", 0.8637, 0.1655, 0.6186], ["Be", 0.702, 0.6065, 0.8609], ["Sr", 0.3921, 0.6907, 0.8094], ["O", 0.8828, 0.6707, 0.9635], ["O", 0.3238, 0.6737, 0.9605], ["Be", 0.4737, 0.6406, 0.6241], ["O", 0.187, 0.3069, 0.69], ["O", 0.3217, 0.1585, 0.6237], ["O", 0.9859, 0.8266, 0.7344], ["O", 0.069, 0.198, 0.82]]}, "structure_after_r2scan": {"lattice_angstrom": [[9.567, 5.524, 0.0], [-9.567, 5.524, 0.0], [0.0, 0.0, 48.13]], "sites_fractional": [["Ga", 0.0005, 0.5029, 0.5849], ["Ga", 0.1654, 0.842, 0.5839], ["Ga", 0.0016, 0.0031, 0.5812], ["Ga", 0.1657, 0.3309, 0.5823], ["Ga", 0.3278, 0.6628, 0.5814], ["Ga", 0.3376, 0.1705, 0.5844], ["Ga", 0.5013, 0.4994, 0.5829], ["Ga", 0.6552, 0.8278, 0.581], ["Ga", 0.4986, 0.0001, 0.5819], ["Ga", 0.6732, 0.3308, 0.5845], ["Ga", 0.8324, 0.6692, 0.5842], ["Ga", 0.8342, 0.1672, 0.5806], ["N", 0.1652, 0.6723, 0.5708], ["N", 0.334, 0.0042, 0.5696], ["N", 0.1708, 0.1696, 0.569], ["N", 0.3316, 0.4976, 0.569], ["N", 0.492, 0.83, 0.5682], ["N", 0.5056, 0.3339, 0.5713], ["N", 0.6648, 0.6666, 0.5691], ["N", 0.8288, 0.9949, 0.5698], ["N", 0.6667, 0.1646, 0.5687], ["N", 0.8353, 0.5015, 0.5708], ["N", 0.9986, 0.8354, 0.5691], ["N", 0.002, 0.3377, 0.5691], ["Ga", 0.166, 0.6677, 0.5296], ["Ga", 0.3331, 0.0006, 0.5293], ["Ga", 0.1681, 0.1677, 0.5288], ["Ga", 0.3332, 0.4994, 0.5288], ["Ga", 0.4987, 0.8331, 0.5283], ["Ga", 0.5009, 0.333, 0.5299], ["Ga", 0.6669, 0.6664, 0.529], ["Ga", 0.8327, 0.9989, 0.5288], ["Ga", 0.6663, 0.1668, 0.5287], ["Ga", 0.8339, 0.5002, 0.5299], ["Ga", 0.9996, 0.8329, 0.5291], ["Ga", 0.001, 0.3351, 0.5289], ["N", 0.0, 0.5, 0.5157], ["N", 0.1667, 0.8333, 0.5157], ["N", 0.0, 0.0, 0.5157], ["N", 0.1667, 0.3333, 0.5157], ["N", 0.3333, 0.6667, 0.5157], ["N", 0.3333, 0.1667, 0.5157], ["N", 0.5, 0.5, 0.5157], ["N", 0.6667, 0.8333, 0.5157], ["N", 0.5, 0.0, 0.5157], ["N", 0.6667, 0.3333, 0.5157], ["N", 0.8333, 0.6667, 0.5157], ["N", 0.8333, 0.1667, 0.5157], ["Ga", 0.0, 0.5, 0.475], ["Ga", 0.1667, 0.8333, 0.475], ["Ga", 0.0, 0.0, 0.475], ["Ga", 0.1667, 0.3333, 0.475], ["Ga", 0.3333, 0.6667, 0.475], ["Ga", 0.3333, 0.1667, 0.475], ["Ga", 0.5, 0.5, 0.475], ["Ga", 0.6667, 0.8333, 0.475], ["Ga", 0.5, 0.0, 0.475], ["Ga", 0.6667, 0.3333, 0.475], ["Ga", 0.8333, 0.6667, 0.475], ["Ga", 0.8333, 0.1667, 0.475], ["N", 0.1667, 0.6667, 0.4617], ["N", 0.3333, 1.0, 0.4617], ["N", 0.1667, 0.1667, 0.4617], ["N", 0.3333, 0.5, 0.4617], ["N", 0.5, 0.8333, 0.4617], ["N", 0.5, 0.3333, 0.4617], ["N", 0.6667, 0.6667, 0.4617], ["N", 0.8333, 1.0, 0.4617], ["N", 0.6667, 0.1667, 0.4617], ["N", 0.8333, 0.5, 0.4617], ["N", 0.0, 0.8333, 0.4617], ["N", 1.0, 0.3333, 0.4617], ["Ga", 0.1667, 0.6667, 0.4211], ["Ga", 0.3333, 1.0, 0.4211], ["Ga", 0.1667, 0.1667, 0.4211], ["Ga", 0.3333, 0.5, 0.4211], ["Ga", 0.5, 0.8333, 0.4211], ["Ga", 0.5, 0.3333, 0.4211], ["Ga", 0.6667, 0.6667, 0.4211], ["Ga", 0.8333, 1.0, 0.4211], ["Ga", 0.6667, 0.1667, 0.4211], ["Ga", 0.8333, 0.5, 0.4211], ["Ga", 0.0, 0.8333, 0.4211], ["Ga", 1.0, 0.3333, 0.4211], ["N", 0.0, 0.5, 0.4078], ["N", 0.1667, 0.8333, 0.4078], ["N", 0.0, 0.0, 0.4078], ["N", 0.1667, 0.3333, 0.4078], ["N", 0.3333, 0.6667, 0.4078], ["N", 0.3333, 0.1667, 0.4078], ["N", 0.5, 0.5, 0.4078], ["N", 0.6667, 0.8333, 0.4078], ["N", 0.5, 0.0, 0.4078], ["N", 0.6667, 0.3333, 0.4078], ["N", 0.8333, 0.6667, 0.4078], ["N", 0.8333, 0.1667, 0.4078], ["Ga", 0.0, 0.5, 0.3671], ["Ga", 0.1667, 0.8333, 0.3671], ["Ga", 0.0, 0.0, 0.3671], ["Ga", 0.1667, 0.3333, 0.3671], ["Ga", 0.3333, 0.6667, 0.3671], ["Ga", 0.3333, 0.1667, 0.3671], ["Ga", 0.5, 0.5, 0.3671], ["Ga", 0.6667, 0.8333, 0.3671], ["Ga", 0.5, 0.0, 0.3671], ["Ga", 0.6667, 0.3333, 0.3671], ["Ga", 0.8333, 0.6667, 0.3671], ["Ga", 0.8333, 0.1667, 0.3671], ["N", 0.1667, 0.6667, 0.3538], ["N", 0.3333, 1.0, 0.3538], ["N", 0.1667, 0.1667, 0.3538], ["N", 0.3333, 0.5, 0.3538], ["N", 0.5, 0.8333, 0.3538], ["N", 0.5, 0.3333, 0.3538], ["N", 0.6667, 0.6667, 0.3538], ["N", 0.8333, 1.0, 0.3538], ["N", 0.6667, 0.1667, 0.3538], ["N", 0.8333, 0.5, 0.3538], ["N", 0.0, 0.8333, 0.3538], ["N", 1.0, 0.3333, 0.3538], ["H", 0.3333, 1.0, 0.3326], ["H", 0.1667, 0.1667, 0.3326], ["H", 0.3333, 0.5, 0.3326], ["H", 0.5, 0.8333, 0.3326], ["H", 0.6667, 0.6667, 0.3326], ["H", 0.6667, 0.1667, 0.3326], ["H", 0.8333, 0.5, 0.3326], ["H", 0.0, 0.8333, 0.3326], ["H", 1.0, 0.3333, 0.3326], ["Ga", 0.9987, 0.4971, 0.0028], ["Ga", 0.1636, 0.8307, 0.0002], ["Ga", 0.0013, 0.0021, 0.9975], ["Ga", 0.1663, 0.3407, 0.0002], ["Ga", 0.3323, 0.6689, 0.0007], ["Ga", 0.3372, 0.1725, 0.0016], ["Ga", 0.5017, 0.4961, 0.0015], ["Ga", 0.6614, 0.8258, 0.9997], ["Ga", 0.5039, 0.9985, 0.001], ["Ga", 0.6692, 0.3311, 0.9992], ["Ga", 0.8369, 0.6661, 0.0003], ["Ga", 0.8314, 0.1592, 0.9983], ["N", 0.1668, 0.6676, 0.014], ["N", 0.3334, 0.0008, 0.0127], ["N", 0.1693, 0.1723, 0.0122], ["N", 0.3376, 0.5048, 0.0135], ["N", 0.4984, 0.8324, 0.0142], ["N", 0.5039, 0.3314, 0.0147], ["N", 0.6689, 0.6634, 0.0131], ["N", 0.8313, 0.9928, 0.0125], ["N", 0.6675, 0.1648, 0.0131], ["N", 0.832, 0.4972, 0.014], ["N", 0.0027, 0.8369, 0.0132], ["N", 0.9952, 0.3281, 0.0139], ["Ga", 0.1671, 0.6673, 0.0544], ["Ga", 0.3335, 0.0001, 0.0538], ["Ga", 0.1664, 0.1672, 0.0534], ["Ga", 0.3339, 0.5007, 0.054], ["Ga", 0.5001, 0.8333, 0.0543], ["Ga", 0.5011, 0.333, 0.0545], ["Ga", 0.6674, 0.6667, 0.0538], ["Ga", 0.8333, 0.9991, 0.0531], ["Ga", 0.6674, 0.167, 0.0536], ["Ga", 0.8323, 0.4994, 0.0541], ["Ga", 0.0004, 0.8344, 0.0536], ["Ga", 0.9987, 0.3316, 0.0541], ["N", 0.0, 0.5, 0.0673], ["N", 0.1667, 0.8333, 0.0673], ["N", 0.0, 0.0, 0.0673], ["N", 0.1667, 0.3333, 0.0673], ["N", 0.3333, 0.6667, 0.0673], ["N", 0.3333, 0.1667, 0.0673], ["N", 0.5, 0.5, 0.0673], ["N", 0.6667, 0.8333, 0.0673], ["N", 0.5, 0.0, 0.0673], ["N", 0.6667, 0.3333, 0.0673], ["N", 0.8333, 0.6667, 0.0673], ["N", 0.8333, 0.1667, 0.0673], ["Ga", 0.0, 0.5, 0.1079], ["Ga", 0.1667, 0.8333, 0.1079], ["Ga", 0.0, 0.0, 0.1079], ["Ga", 0.1667, 0.3333, 0.1079], ["Ga", 0.3333, 0.6667, 0.1079], ["Ga", 0.3333, 0.1667, 0.1079], ["Ga", 0.5, 0.5, 0.1079], ["Ga", 0.6667, 0.8333, 0.1079], ["Ga", 0.5, 0.0, 0.1079], ["Ga", 0.6667, 0.3333, 0.1079], ["Ga", 0.8333, 0.6667, 0.1079], ["Ga", 0.8333, 0.1667, 0.1079], ["N", 0.1667, 0.6667, 0.1212], ["N", 0.3333, 1.0, 0.1212], ["N", 0.1667, 0.1667, 0.1212], ["N", 0.3333, 0.5, 0.1212], ["N", 0.5, 0.8333, 0.1212], ["N", 0.5, 0.3333, 0.1212], ["N", 0.6667, 0.6667, 0.1212], ["N", 0.8333, 1.0, 0.1212], ["N", 0.6667, 0.1667, 0.1212], ["N", 0.8333, 0.5, 0.1212], ["N", 0.0, 0.8333, 0.1212], ["N", 1.0, 0.3333, 0.1212], ["Ga", 0.1667, 0.6667, 0.1619], ["Ga", 0.3333, 1.0, 0.1619], ["Ga", 0.1667, 0.1667, 0.1619], ["Ga", 0.3333, 0.5, 0.1619], ["Ga", 0.5, 0.8333, 0.1619], ["Ga", 0.5, 0.3333, 0.1619], ["Ga", 0.6667, 0.6667, 0.1619], ["Ga", 0.8333, 1.0, 0.1619], ["Ga", 0.6667, 0.1667, 0.1619], ["Ga", 0.8333, 0.5, 0.1619], ["Ga", 0.0, 0.8333, 0.1619], ["Ga", 1.0, 0.3333, 0.1619], ["N", 0.0, 0.5, 0.1752], ["N", 0.1667, 0.8333, 0.1752], ["N", 0.0, 0.0, 0.1752], ["N", 0.1667, 0.3333, 0.1752], ["N", 0.3333, 0.6667, 0.1752], ["N", 0.3333, 0.1667, 0.1752], ["N", 0.5, 0.5, 0.1752], ["N", 0.6667, 0.8333, 0.1752], ["N", 0.5, 0.0, 0.1752], ["N", 0.6667, 0.3333, 0.1752], ["N", 0.8333, 0.6667, 0.1752], ["N", 0.8333, 0.1667, 0.1752], ["Ga", 0.0, 0.5, 0.2158], ["Ga", 0.1667, 0.8333, 0.2158], ["Ga", 0.0, 0.0, 0.2158], ["Ga", 0.1667, 0.3333, 0.2158], ["Ga", 0.3333, 0.6667, 0.2158], ["Ga", 0.3333, 0.1667, 0.2158], ["Ga", 0.5, 0.5, 0.2158], ["Ga", 0.6667, 0.8333, 0.2158], ["Ga", 0.5, 0.0, 0.2158], ["Ga", 0.6667, 0.3333, 0.2158], ["Ga", 0.8333, 0.6667, 0.2158], ["Ga", 0.8333, 0.1667, 0.2158], ["N", 0.1667, 0.6667, 0.2291], ["N", 0.3333, 1.0, 0.2291], ["N", 0.1667, 0.1667, 0.2291], ["N", 0.3333, 0.5, 0.2291], ["N", 0.5, 0.8333, 0.2291], ["N", 0.5, 0.3333, 0.2291], ["N", 0.6667, 0.6667, 0.2291], ["N", 0.8333, 1.0, 0.2291], ["N", 0.6667, 0.1667, 0.2291], ["N", 0.8333, 0.5, 0.2291], ["N", 0.0, 0.8333, 0.2291], ["N", 1.0, 0.3333, 0.2291], ["H", 0.3333, 1.0, 0.2503], ["H", 0.1667, 0.1667, 0.2503], ["H", 0.3333, 0.5, 0.2503], ["H", 0.5, 0.8333, 0.2503], ["H", 0.6667, 0.6667, 0.2503], ["H", 0.6667, 0.1667, 0.2503], ["H", 0.8333, 0.5, 0.2503], ["H", 0.0, 0.8333, 0.2503], ["H", 1.0, 0.3333, 0.2503], ["Sr", 0.0207, 0.4887, 0.7644], ["Be", 0.3233, 0.8182, 0.9477], ["Sr", 0.3648, 0.354, 0.6566], ["Be", 0.3096, 0.5892, 0.7337], ["Sr", 0.5529, 0.8803, 0.7407], ["O", 0.4608, 0.8365, 0.6626], ["O", 0.0267, 0.019, 0.9603], ["O", 0.3824, 0.6507, 0.7607], ["Be", 0.1271, 0.8458, 0.7284], ["O", 0.1831, 0.4349, 0.7332], ["O", 0.603, 0.1807, 0.7805], ["Be", 0.1464, 0.4982, 0.951], ["Be", 0.0719, 0.3864, 0.7071], ["O", 0.2851, 0.9358, 0.8679], ["O", 0.8067, 0.1327, 0.9614], ["O", 0.5993, 0.7782, 0.9639], ["O", 0.489, 0.5289, 0.8119], ["O", 0.4614, 0.9726, 0.962], ["O", 0.7383, 0.5856, 0.8892], ["Sr", 0.5076, 0.5097, 0.7613], ["Be", 0.3061, 0.9169, 0.8363], ["Be", 0.1602, 0.4803, 0.6249], ["Be", 0.8575, 0.75, 0.8117], ["Be", 0.7109, 0.6962, 0.6927], ["O", 0.7836, 0.9083, 0.7537], ["O", 0.4354, 0.0462, 0.8223], ["O", 0.5225, 0.4843, 0.8645], ["Be", 0.5785, 0.1398, 0.8376], ["Be", 0.4053, 0.0738, 0.7159], ["Be", 0.8802, 0.1965, 0.6789], ["O", 0.5318, 0.0589, 0.7131], ["Sr", 0.9873, 0.1274, 0.7473], ["Be", 0.3429, 0.0103, 0.9637], ["O", 0.0412, 0.5155, 0.6235], ["Sr", 0.0107, 0.5767, 0.8399], ["O", 0.3149, 0.6182, 0.6216], ["Be", 0.0684, 0.5725, 0.9058], ["Be", 0.3405, 0.1773, 0.7529], ["Sr", 0.3776, 0.2661, 0.8339], ["Sr", 0.1943, 0.217, 0.9361], ["Sr", 0.7398, 0.298, 0.7131], ["Be", 0.7873, 0.2426, 0.6336], ["O", 0.7583, 0.4503, 0.7653], ["Sr", 0.4426, 0.1107, 0.9039], ["Sr", 0.2053, 0.7459, 0.6528], ["O", 0.7785, 0.2354, 0.6656], ["O", 0.1482, 0.667, 0.8814], ["O", 0.1212, 0.7138, 0.7435], ["Be", 0.1462, 0.3543, 0.8293], ["Be", 0.7689, 0.8543, 0.7839], ["O", 0.8287, 0.6794, 0.6211], ["Be", 0.9391, 0.5888, 0.9518], ["Be", 0.7118, 0.2635, 0.8769], ["Sr", 0.8151, 0.5189, 0.654], ["Be", 0.2588, 0.3492, 0.718], ["O", 0.5922, 0.798, 0.6194], ["O", 0.3687, 0.17, 0.6956], ["O", 0.4259, 0.4384, 0.7113], ["O", 0.0141, 0.5153, 0.9645], ["Be", 0.5067, 0.5987, 0.7057], ["O", 0.2066, 0.8607, 0.9609], ["O", 0.4662, 0.598, 0.9251], ["Be", 0.8111, 0.7991, 0.7382], ["Be", 0.5196, 0.3216, 0.9536], ["O", 0.5758, 0.2346, 0.8604], ["O", 0.0725, 0.4244, 0.8131], ["Sr", 0.8508, 0.3148, 0.932], ["O", 0.7031, 0.3104, 0.6216], ["O", 0.1438, 0.0341, 0.8408], ["O", 0.685, 0.1447, 0.8978], ["O", 0.1048, 0.791, 0.6962], ["O", 0.7369, 0.6798, 0.7837], ["O", 0.0338, 0.0449, 0.6196], ["Be", 0.0372, 0.0472, 0.8227], ["O", 0.6658, 0.6815, 0.7235], ["Be", 0.6216, 0.3089, 0.7636], ["O", 0.3498, 0.8463, 0.9151], ["O", 0.0807, 0.0324, 0.6955], ["O", 0.2642, 0.0039, 0.7345], ["O", 0.8409, 0.4138, 0.88], ["O", 0.0324, 0.5093, 0.7022], ["Be", 0.2604, 0.8158, 0.8886], ["O", 0.1423, 0.3315, 0.6221], ["O", 0.5773, 0.672, 0.6755], ["O", 0.6145, 0.3835, 0.6859], ["Be", 0.8084, 0.5872, 0.7811], ["O", 0.5064, 0.2855, 0.742], ["O", 0.6332, 0.816, 0.8012], ["O", 0.747, 0.7021, 0.8366], ["O", 0.2358, 0.2162, 0.7373], ["O", 0.1608, 0.8839, 0.6213], ["O", 0.7087, 0.1372, 0.8269], ["Sr", 0.1335, 0.8804, 0.7842], ["O", 0.3691, 0.1619, 0.9609], ["Be", 0.9992, 0.1768, 0.6308], ["Sr", 0.6958, 0.9176, 0.8444], ["O", 0.113, 0.4764, 0.9188], ["Be", 0.2228, 0.1034, 0.7127], ["Be", 0.5782, 0.4635, 0.8923], ["Be", 0.1691, 0.0273, 0.6249], ["Be", 0.479, 0.7366, 0.6803], ["Be", 0.4963, 0.4895, 0.9355], ["O", 0.1657, 0.3789, 0.9635], ["Sr", 0.6404, 0.9644, 0.9329], ["O", 0.4892, 0.5155, 0.6205], ["O", 0.4065, 0.6701, 0.7081], ["Sr", 0.8192, 0.8659, 0.6433], ["O", 0.3428, 0.1484, 0.7848], ["O", 0.1758, 0.0491, 0.8989], ["O", 0.6586, 0.3273, 0.9607], ["Be", 0.4548, 0.1139, 0.7935], ["Be", 0.993, 0.8564, 0.6989], ["Sr", 0.009, 0.851, 0.9298], ["O", 0.8559, 0.7603, 0.6821], ["O", 0.4988, 0.986, 0.6195], ["Sr", 0.5143, 0.1344, 0.6585], ["O", 0.8701, 0.226, 0.781], ["Be", 0.8369, 0.5309, 0.8958], ["Be", 0.1831, 0.0027, 0.8696], ["Sr", 0.3188, 0.5788, 0.8886], ["O", 0.5048, 0.3708, 0.9179], ["O", 0.2754, 0.4249, 0.8463], ["O", 0.4836, 0.7001, 0.8522], ["O", 0.4846, 0.4392, 0.9649], ["O", 0.9243, 0.2352, 0.71], ["Be", 0.0818, 0.6564, 0.7127], ["Be", 0.491, 0.3308, 0.7076], ["Be", 0.971, 0.2653, 0.8052], ["O", 0.9495, 0.5932, 0.9192], ["O", 0.9299, 0.6602, 0.8021], ["Be", 0.4596, 0.6733, 0.951], ["O", 0.925, 0.9176, 0.8049], ["Be", 0.7278, 0.1775, 0.7959], ["O", 0.2229, 0.786, 0.8193], ["Be", 0.4454, 0.5415, 0.8436], ["Be", 0.6303, 0.6707, 0.8104], ["Be", 0.0669, 0.1537, 0.6833], ["O", 0.9518, 0.1293, 0.6624], ["Be", 0.5212, 0.8777, 0.6333], ["O", 0.8575, 0.1701, 0.6183], ["Be", 0.68, 0.6025, 0.8607], ["Sr", 0.3638, 0.68, 0.8083], ["O", 0.8755, 0.669, 0.9635], ["O", 0.3178, 0.6728, 0.9602], ["Be", 0.4719, 0.6407, 0.6249], ["O", 0.1706, 0.3104, 0.6896], ["O", 0.3173, 0.1605, 0.6234], ["O", 0.9695, 0.8417, 0.734], ["O", 0.0476, 0.1944, 0.8195]]}, "definitions": "The barrier for holes is the channel's valence edge less the insulator's, and that for electrons is the insulator's conduction edge less the channel's. By our own rule, the glass's valence edge passes over one filled level for every 20 anions, which in oxides usually puts it 0.2 to 0.7 eV under the highest, and with nitrogen can put it further. Its conduction edge passes over up to as many empty levels that are spread over fewer than ten atoms.", "run_times": ["r²SCAN and HSE06 on the channel's crystal (4 atoms): 11 s on 16 vCPUs (Intel Xeon).", "melt, quench and vibrations of the glass with PET-MAD, 6 runs (132 atoms): 1,200 to 2,584 s each on 4 vCPUs (AMD EPYC, Intel Xeon).", "r²SCAN relaxation of the glass in the DFT code, 6 runs (132 atoms): 157 to 358 s each on 16 vCPUs (AMD EPYC, Intel Xeon).", "levels of the glass in the DFT code, once with HSE06 and twice with dielectric-dependent PBE0, 6 runs (132 atoms): 187 to 289 s each on 16 vCPUs (AMD EPYC, Intel Xeon).", "melt and quench of the insulator on the channel with PET-MAD, 10 runs (317 atoms): 749 to 1,668 s each on 16 vCPUs (AMD EPYC, Intel Xeon).", "r²SCAN relaxation of the stack in the DFT code, 10 runs (407 atoms): 476 to 1,625 s each on 16 vCPUs (AMD EPYC, Intel Xeon)."]}